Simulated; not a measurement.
{"formula": "Mn3O4", "space_group": "I4_1/a", "property": "magnetic ordering temperature, exchange couplings and magnons", "method": {"name": "r²SCAN+U (U = 1.7 eV on Mn) fit to collinear orders' energies, with a classical Monte Carlo", "program": "The DFT code and UppASD 6.0.2", "known_error": "On oxides and fluorides with a U it was mostly too low, and came within a quarter of the measured ordering temperature for 7 of 9 in our first test but only 1 of 11 in a second, where it gave 0.1 to 2 times the measured one, and it was far too high for a ferromagnetic iodide."}, "notes": ["These values belong to the calculated collinear order, which may well not be the real one, and another order would have others.", "The couplings are from the energies of collinear orders, with the relaxed crystal held. 24 runs were made, in cells of up to 28 atoms. The k-meshes have 32 to 64 points. The order's distortion, which is averaged out of the structure, is left out of these runs too. It lowers the calculated order, so the model can understate that order's stability and its ordering temperature.", "The model leaves out anisotropy, which can hold a collinear order against a small gain.", "The Curie–Weiss temperature is much rougher than an ordering temperature, and can have the wrong sign where couplings compete.", "A coupling's neighbours are the number of such pairs that an atom of its first site has, on average.", "With a U the couplings and magnons may still be too strong. Classical spins order too low, which can hide that in the temperature.", "An element's sites are numbered as they come in the structure.", "The remaining notes are on the crystal's structure and ground state.", "In our tests on oxides, the gap in r²SCAN with a U missed measured ones by 0.5 eV on average, and was about as often too wide as too narrow.", "r²SCAN+U can choose the wrong magnetic order, or give one to a crystal that really has none."], "caution": "Some of these results are doubtful; see the notes after them.", "structure": {"origin_choice": 2, "cell": {"a": 6.148, "c": 8.298}, "sites": [["Mn", "4a", 0, 0.25, 0.125], ["Mn", "8d", 0, 0, 0.5], ["O", "16f", 0.0338, 0.0192, 0.7317]], "relaxed_in": "r²SCAN+U (U = 1.7 eV on Mn)", "starting_structure": "a guess, made by putting other elements into another crystal's structure, and relaxing or resizing it with learned potentials"}, "values": {"neel_temperature_K": null, "mean_field_temperature_K": null, "curie_weiss_temperature_K": -79, "model_keeps_the_order": false, "magnon_bandwidth_meV": null, "mean_spins_with_what_they_induce_μB": {"Mn1": 5.0, "Mn2": 4.0}, "chief_couplings": [{"pair": "Mn2–Mn2", "distance_Å": 3.07, "neighbours": 2, "spins": "75% opposed", "J_meV": -2.15}, {"pair": "Mn2–Mn2", "distance_Å": 5.16, "neighbours": 4, "spins": "half opposed", "J_meV": 0.39}, {"pair": "Mn2–Mn2", "distance_Å": 6.01, "neighbours": 2, "spins": "half opposed", "J_meV": 0.92}, {"pair": "Mn1–Mn2", "distance_Å": 3.59, "neighbours": 4, "spins": "88% opposed", "J_meV": -6.2}, {"pair": "Mn1–Mn2", "distance_Å": 3.59, "neighbours": 4, "spins": "38% opposed", "J_meV": 2.15}, {"pair": "Mn1–Mn2", "distance_Å": 5.56, "neighbours": 4, "spins": "62% opposed", "J_meV": 0.41}, {"pair": "Mn1–Mn2", "distance_Å": 5.64, "neighbours": 4, "spins": "12% opposed", "J_meV": -0.97}, {"pair": "Mn1–Mn2", "distance_Å": 5.64, "neighbours": 4, "spins": "62% opposed", "J_meV": -0.29}, {"pair": "Mn1–Mn1", "distance_Å": 3.71, "neighbours": 4, "spins": "75% opposed", "J_meV": -3.14}, {"pair": "Mn1–Mn1", "distance_Å": 6.01, "neighbours": 8, "spins": "half opposed", "J_meV": -0.22}]}, "measured": ["Measured on Mn3O4 (tetragonal spinel, I41/amd): Curie-Weiss temperature -230 K (from susceptibility at 80-340 K, magnetic susceptibility).", "Measured on Mn3O4 (I41/amd): Curie-Weiss temperature -663 K (fitted between 500 and 600 K, from the magnetic susceptibility, on a polycrystal)."], "ground_state": {"method": "r²SCAN+U", "program": "dft", "energy_above_hull_meV_per_atom": 13, "magnetic_order": "antiferromagnetic"}, "notes_on_the_results": {"notes": ["They are fitted to E = −Σ J e·e over pairs of unit vectors, so a positive J favours parallel spins. There are 16 couplings, out to 6.0 Å, which take in those of longer bonds. Of the couplings, 6 are too small to tell from none, and taken as none. The fit has no separate term for 2 bonds within that reach, the shortest at 6.01 Å, so their couplings are either missing or taken in by others. The fit misses the energies by 0.23 meV per spin, where those energies span 17 meV per spin. So large a misfit could hide weak couplings that matter, so the results are rough.", "All of one atom's couplings add up to: Mn1 +24.0, Mn2 +11.0 meV. In such a sum each counts as positive where it favours this order. In the model, parallel spins lie 17 meV per spin above this order, with the structure held.", "Cooled in UppASD, the model ends in a spiral or canted state, 2.9 meV per spin below this order. That gain is 27.2% of the cooled state's energy. In that state the Mn1–Mn2 pairs at 3.59 Å that are opposed in this order have a mean cosine of −0.49, and the Mn1–Mn2 pairs at 3.59 Å that are parallel in this order have a mean cosine of +0.40.", "In a classical Monte Carlo (UppASD) the cooled state orders at 37 K, against 88 K in mean field. Since that state isn't the collinear order that was calculated, neither of its temperatures is given as a value.", "With the same couplings, quantum spins that all had one S would have mean-field and Curie–Weiss temperatures (S + 1)/S times as large as these classical ones. But the model's moments differ in size, and if the real spins do too, no such factor holds.", "The remaining notes are on the crystal's structure and ground state.", "The crystal lies 13 meV per atom above another structure of this formula, a measured one (COD 9001963) in space group I4_1/amd.", "In its magnetic order, a distortion shifts atoms by up to 0.01 Å, which is averaged out in the structure that is given."]}, "run_times": {"this_property": ["r²SCAN+U single point, 16 runs (28 atoms, spin-polarised): from 19 s (36 k-points) to 36 s (32 k-points) on 16 vCPUs (Intel Xeon), summing to 7.7 min.", "r²SCAN+U single point, 8 runs (spin-polarised): from 33 s (14 atoms, 4×4×4 k-mesh) to 4.2 min (28 atoms, 36 k-points) on 4 vCPUs (Intel Xeon), summing to 11 min.", "UppASD, classical Heisenberg Monte Carlo temperature scan with the model's ground state (12 spins and 136 couplings per cell, supercells of some thousands of spins): 40 s on 16 vCPUs (AMD EPYC).", "Together these used 3.0 vCPU-hours."]}}